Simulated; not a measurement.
{"series": "Ru(chd)(CO)3* → Ru(cyclo[CH2CHCHCHCHCH])(CO)3* + H* (chd is 1,3-cyclohexadiene, C6H8) on Ru(0001)", "what_changes": "the layer that covers the face", "about": "These values are gathered from the members' own records, and the series may have further members that aren't given here. A pair of members is compared in the methods that have both. The methods disagree on it if two put it in opposite orders, each by more than any stated margin, and it's otherwise too close to tell if one is within that margin. Signs are counted likewise. A percentage is null where the mean size is within the margin. Agreement between methods doesn't show that they're right.", "quantities": [{"quantity": "the top above the free molecule, in eV", "methods_and_checks": ["Plane-wave PAW DFT. rev-vdW-DF2 made the structures and vibrations, from starts that learned potentials proposed, and r²SCAN+rVV10, optB88-vdW and RPBE are single points on those structures. optB88-vdW is close kin to rev-vdW-DF2, so their agreement shows little. RPBE has no dispersion, so it binds large fragments too weakly, to the slab and to each other. A star marks what is adsorbed. Energies are electronic, with no zero-point energy unless they say so. PET-MAD ran with D3 dispersion. A covered cell keeps its whole layer, and no barrier to getting through that is counted. Against 15 barriers of small molecules on Ru, Rh, Ir and NiAl, derived from measurements (three are those of functionals that match molecular beams, one of them RPBE), the mean absolute error was 0.41 eV (46% of the mean size) in rev-vdW-DF2, 0.50 (55%) in r²SCAN+rVV10, 0.35 (39%) in optB88-vdW and 0.16 (18%) in RPBE. On average rev-vdW-DF2 put the 7 from the gas 0.56 eV (77%) too low, the 5 splittings on the surface 0.29 eV (31%) too low and the 3 recombinations 0.28 eV (22%) too high. In rev-vdW-DF2, 29 differences between them of over 0.2 eV (0.87 on average) were 58% off, and 86% had the right sign. So rev-vdW-DF2 missed our pass mark (0.2 eV and 25%, with differences under 50% off and 85% right in sign). RPBE met it. Trends between faces are barely tested. No measured case had a halogen, a precursor or a large ligand, or was on Mo or a silicide. That check is of clean faces. Among spectators only two values were checked, water's binding among O on Ru and CO's barrier to burning among O on Rh (with 0.44 of a layer, against the measured 0.5), and the mean absolute error was 0.18 eV (20% of the mean size) in rev-vdW-DF2, 0.33 (37%) in r²SCAN+rVV10, 0.18 (21%) in optB88-vdW and 0.27 (30%) in RPBE. These are too few for a pass."], "members": [{"member": "none", "rev-vdW-DF2": -3.19, "r²SCAN+rVV10": -3.87, "optB88-vdW": -2.85, "RPBE": -0.27}, {"member": "chd*, 2 in the cell, or 1.3 a nm² (chd is 1,3-cyclohexadiene, C6H8)", "note": "Its own record lists doubts.", "rev-vdW-DF2": -3.1, "r²SCAN+rVV10": -3.66, "optB88-vdW": -2.9, "RPBE": 0.05}, {"member": "CO*, 6 in the cell, or 3.8 a nm²", "rev-vdW-DF2": -2.7, "r²SCAN+rVV10": -3.27, "optB88-vdW": -2.48, "RPBE": 0.53}, {"member": "NH*, 6 in the cell, or 3.8 a nm²", "rev-vdW-DF2": -2.58, "r²SCAN+rVV10": -3.19, "optB88-vdW": -2.26, "RPBE": 0.46}, {"member": "O*, 8 in the cell, or 5.0 a nm²", "note": "Its own record lists doubts.", "rev-vdW-DF2": -1.86, "r²SCAN+rVV10": -2.34, "optB88-vdW": -1.65, "RPBE": 0.93}, {"member": "CO*, 12 in the cell, or 7.5 a nm²", "note": "Its own record lists doubts.", "rev-vdW-DF2": -1.87, "r²SCAN+rVV10": -2.39, "optB88-vdW": -1.5, "RPBE": 2.62}, {"member": "H*, 12 in the cell, or 7.5 a nm²", "rev-vdW-DF2": -2.89, "r²SCAN+rVV10": -3.52, "optB88-vdW": -2.58, "RPBE": 0.08}, {"member": "NH*, 12 in the cell, or 7.5 a nm²", "note": "Its own record lists doubts. ", "r²SCAN+rVV10": -2.02, "optB88-vdW": -0.95, "RPBE": 2.38}, {"member": "O*, 12 in the cell, or 7.5 a nm²", "rev-vdW-DF2": -1.46, "r²SCAN+rVV10": -1.97, "optB88-vdW": -1.22, "RPBE": 1.61}, {"member": "H*, 16 in the cell, or 10.1 a nm²", "note": "Its own record lists doubts.", "rev-vdW-DF2": -2.25, "r²SCAN+rVV10": -2.84, "optB88-vdW": -1.94, "RPBE": 0.7}, {"member": "O*, 16 in the cell, or 10.1 a nm²", "note": "Its own record lists doubts.", "rev-vdW-DF2": -0.3, "r²SCAN+rVV10": -0.49, "optB88-vdW": -0.45, "RPBE": 0.94}]}]}